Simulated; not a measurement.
{"formula": "MoPt9Zn2", "space_group": "P4/mmm", "property": "magnetic ordering temperature, exchange couplings and magnons", "method": {"name": "r²SCAN linear response, with a classical Monte Carlo", "program": "The DFT code and UppASD 6.0.2"}, "notes": ["The spins are turned slightly, with all the electrons free to relax, and the energy is mapped on E = −Σ J e·e over pairs of unit vectors, so a positive J favours parallel spins.", "The model leaves out anisotropy, which can hold a collinear order against a small gain.", "The Curie–Weiss temperature is much rougher than an ordering temperature, and can have the wrong sign where couplings compete.", "A coupling's neighbours are the number of such pairs that an atom of its first site has, on average.", "The values leave out spin–orbit coupling."], "caution": "Some of these results are doubtful; see the notes after them.", "values": {"curie_temperature_K": null, "mean_field_temperature_K": null, "curie_weiss_temperature_K": 102, "model_keeps_the_order": false, "magnon_bandwidth_meV": null, "mean_spins_with_what_they_induce_μB": {"Mo": 0.42}, "chief_couplings": [{"pair": "Mo–Mo", "distance_Å": 3.91, "neighbours": 4, "J_meV": 3.06}, {"pair": "Mo–Mo", "distance_Å": 5.53, "neighbours": 4, "J_meV": 4.89}, {"pair": "Mo–Mo", "distance_Å": 7.83, "neighbours": 4, "J_meV": 0.33}, {"pair": "Mo–Mo", "distance_Å": 11.07, "neighbours": 4, "J_meV": -1.61}, {"pair": "Mo–Mo", "distance_Å": 12.93, "neighbours": 8, "J_meV": 0.06}, {"pair": "Mo–Mo", "distance_Å": 17.5, "neighbours": 8, "J_meV": -0.28}]}, "structure": {"cell": {"a": 3.913, "c": 11.687}, "sites": [["Mo", "1a", 0, 0, 0], ["Pt", "1c", 0.5, 0.5, 0], ["Pt", "2e", 0, 0.5, 0.5], ["Pt", "2h", 0.5, 0.5, 0.3335], ["Pt", "4i", 0, 0.5, 0.1652], ["Zn", "2g", 0, 0, 0.3395]], "relaxed_in": "r²SCAN", "starting_structure": "a calculated one from the Alexandria database"}, "ground_state": {"method": "r²SCAN", "program": "dft", "energy_above_hull_meV_per_atom": 0, "magnetic_order": "ferromagnetic", "kind_of_order_is_decided_in_this_method": false}, "notes_on_the_results": {"notes": ["In this calculation it is a metal.", "All of one atom's couplings add up to: Mo +26.4 meV. The model fades them out between 12 and 24 Å, and each sum is of the faded ones, though the chief couplings are given whole.", "Cooled in UppASD, the model ends in a spiral with a period of about 49 Å, 0.23 meV per spin below this order. That gain is 1.7% of the cooled state's energy. In that state the Mo–Mo pairs at 5.53 Å that are parallel in this order have a mean cosine of +0.88, and the Mo–Mo pairs at 11.07 Å that are parallel in this order have a mean cosine of +0.54.", "In a classical Monte Carlo (UppASD) the cooled state orders at 31 K, against 103 K in mean field. Since that state isn't the collinear order that was calculated, neither of its temperatures is given as a value. Couplings from small turns may not hold so far from the calculated order, so they suggest only that turning some spins would lower it. Moments this small change their size as they turn, which the model leaves out, so the temperatures may be wrong by a factor of two or more.", "The response is on a k-mesh of 486 points, with a smearing of 0.1 eV.", "A metal's distant couplings converge slowly. In our test on 142 metals of up to 16 atoms, by the force theorem, a k-mesh 1.5 times as fine, with the couplings faded out by 36 Å, changed the mean-field temperature by a median 1%. It changed those stiffnesses and magnon speeds that we would give as values by a median 3%, and one in ten by over 14%, and it reversed the order's stability against small turns in 9 of the metals.", "The remaining notes are on the crystal's structure and ground state.", "The magnetic order is undecided, since the lowest states are too close to rank with confidence. DFT often gives a metal weak moments that the real one lacks, so this one's may not be real."]}, "run_times": {"this_property": ["r²SCAN single point (12 atoms, 100 k-points, spin-polarised, light settings): 11 s on 4 vCPUs (AMD EPYC).", "r²SCAN single point with exchange couplings (12 atoms, 486 k-points, spin-polarised): 8.6 min on 8 vCPUs (Intel Xeon).", "UppASD, classical Heisenberg Monte Carlo temperature scan with the model's ground state (1 spin and 154 couplings per cell, supercells of some thousands of spins): 6.8 min on 2 vCPUs (AMD EPYC).", "Together these used 83 vCPU-minutes."]}}